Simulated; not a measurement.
{"formula": "K3PbIn3Br8", "space_group": "R-3m", "property": "effective masses", "method": {"name": "r²SCAN+rVV10 without spin–orbit coupling or phonons, as the bare bands' conductivity masses, averaged over each edge's carriers at 300 K", "program": "The DFT code and BoltzTraP2 26.3.1"}, "notes": ["A carrier's mass is the harmonic mean over directions.", "The distance to the next band is the least at one k-point, among the states within 0.1 eV of the edge.", "Spin–orbit coupling on its heavy atoms can change the masses markedly.", "Coordinates of k are in the reciprocal axes of the conventional cell.", "The remaining notes are on the crystal's structure and ground state.", "Without spin–orbit coupling, the gap in r²SCAN+rVV10 of a halide of Tl or Pb is typically about 10% too narrow.", "With spin–orbit coupling a gap in r²SCAN+rVV10 is usually too narrow, so it needn't be nearer the real one than the gap without."], "caution": "Some of these results are doubtful; see the notes after them.", "values": {"electron_mass_mₑ": 0.51, "electron_masses_by_direction_mₑ": {"in the ab plane": 0.4, "along c": 1.1}, "electron_density_of_states_mass_mₑ": 0.54, "effective_density_of_conduction_states_at_300_K_per_cm3": 9.9e+18, "conduction_bottom_at": "zone-boundary point k = (0, 0, 1.5)", "distance_to_the_next_conduction_band_eV": 0.55, "hole_mass_mₑ": 3.3, "hole_masses_by_direction_mₑ": {"in the ab plane": 2.6, "along c": 7.4}, "hole_density_of_states_mass_mₑ": 8.3, "effective_density_of_valence_states_at_300_K_per_cm3": 6e+20, "valence_top_at": "zone-boundary point k = (0.5, 0, 0.5)", "distance_to_the_next_valence_band_eV": 0.0}, "structure": {"cell": {"a": 9.205, "c": 22.956}, "sites": [["K", "9d", 0.5, 0, 0.5], ["Pb", "3a", 0, 0, 0], ["In", "9e", 0.5, 0, 0], ["Br", "6c", 0, 0, 0.2479], ["Br", "18h", 0.1539, 0.8461, 0.0786]], "relaxed_in": "r²SCAN+rVV10", "starting_structure": "a calculated one from the Alexandria database"}, "ground_state": {"method": "r²SCAN+rVV10", "program": "dft", "energy_above_hull_meV_per_atom": 53, "magnetic_order": "none"}, "notes_on_the_results": {"on_the_method": {"known_error": "We have no test on bands as narrow as its holes', whose masses depend strongly on the functional, and whose real carriers often hop as small polarons."}}, "run_times": {"this_property": ["r²SCAN+rVV10 single point with band energies, 6 runs (15 atoms, 16 k-points): from 8 s (bands at 16 k-points) to 60 s (bands at 320 k-points) on 16 vCPUs, summing to 2.2 min.", "BoltzTraP2, band interpolation and Boltzmann transport (15 atoms, 4 bands, 369 irreducible k-points): 5 s on 4 vCPUs (Intel Xeon).", "Together these used 36 vCPU-minutes."]}}